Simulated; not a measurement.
{"formula": "Sc3Pt4Zn4", "space_group": "Immm", "property": "optical response and colour of a metal", "method": {"name": "r²SCAN", "program": "dft", "known_error": "In our tests on 21 metals, its reflectance near 633 nm missed the measured one by 4 percentage points in the median, but by 19 to 28 in copper, TiN and AuAl₂, and in an earlier test by 38 in VN."}, "notes": ["The spectrum is that of independent particles, without local fields or spin–orbit coupling. The free electrons' damping isn't calculated, but taken as 0.1 eV. The transitions between bands are smeared by 0.1 eV, and their lifetimes, which would smooth peaks and dips, are left out.", "A reflectance is a flat surface's at normal incidence, and the colour is that of its mirror reflection in daylight. They and ε are means over polarisations. The film is free-standing and has that mean ε, and the sunlight is AM1.5G. The sphere is far smaller than the wavelength, and a value for a range is a mean over photon energy.", "The lowest plasmon is taken as the first energy at which ε₁ rises through zero with an ε₂ under 2, or under 5 if that zero is sharp. The strongest peak of energy loss can lie far higher. Over 8 eV ε₁ often grazes zero, so the plasmon can be many eV wide, and another zero could have counted. Its energy hasn't been tested against measurement."], "structure": {"cell": {"a": 3.666, "b": 7.468, "c": 13.9}, "sites": [["Sc", "2a", 0, 0, 0], ["Sc", "4j", 0.5, 0, 0.3823], ["Pt", "4h", 0, 0.1936, 0.5], ["Pt", "4i", 0, 0, 0.2294], ["Zn", "8l", 0, 0.2973, 0.3288]], "relaxed_in": "r²SCAN", "starting_structure": "a calculated one from the Alexandria database"}, "values": {"unscreened_plasma_energy_of_free_electrons_eV": 3.95, "least_unscreened_plasma_energy_over_polarisations_eV": 3.25, "polarisation_of_plasmon_and_onset": "along a", "lowest_plasmon_eV": 11.38, "interband_onset_eV": null, "reflectance_percent": {"450 nm": 50, "550 nm": 60, "633 nm": 63, "650 nm": 64}, "permittivity_at_633_nm": {"ε1": -8.0, "ε2": 20}, "interband_ε2": {"0.5 eV": 84, "0.75 eV": 67, "1 eV": 46, "1.25 eV": 42, "1.5 eV": 27, "2 eV": 19, "3 eV": 12, "5 eV": 7.0}, "plasmonic_quality_−ε1/ε2_at_633_nm": 0.41, "colour_CIELAB": {"L*": 82, "a*": -1, "b*": 8, "C*": 8}, "sunlight_absorbed_by_an_opaque_piece_percent": 36, "daylight_through_a_10_nm_film_percent": 25, "width_of_hyperbolic_range_eV": 0.0, "absorption_of_a_small_sphere_in_water_um2_per_um3": {"400 to 700 nm": 18, "700 to 1350 nm": 4.1}, "mean_interband_ε2_from_800_to_2500_nm": 51}, "ground_state": {"method": "r²SCAN", "program": "dft", "energy_above_hull_meV_per_atom": 92, "magnetic_order": "none"}, "notes_on_the_results": {"notes": ["The free electrons' plasma energy is 3.95 eV (4.5 along a, 4.1 along b and 3.2 along c). The plasmon is given for light polarised along a, where the crystal conducts best. With the transitions between bands, the lowest plasmon lies at 11.38 eV, where that polarisation's ε₁ rises through zero and ε₂, with the free electrons' part, is 1.7.", "For light polarised along a, the ε₂ of the transitions between bands is already over 1 at 0.3 eV, the lowest energy that is looked at, so no onset is given. A clear window, in which it stays under 1 just above the plasmon, is looked for only where the plasmon lies under 5 eV.", "At 633 nm, by axis, ε is −5.5 + 23i along a, −4.3 + 19i along b and −14 + 16i along c. Depending on the polarisation, it reflects 61% along a, 58% along b and 71% along c, a contrast of 13 points.", "The absorption of a small sphere of it in water has no strong, clear peak between 0.5 and 5 eV, but rises to 74 μm² per μm³ by 5 eV. The sphere's plasmon needs ε₁ near −3.5 and a small ε₂.", "From 0.3 eV, the lowest energy that is looked at, to 0.69 eV, ε₁ is negative for one polarisation and positive for another, and that is the widest of several such stretches. But to count as hyperbolic it has to be larger in size than ε₂ in both, and no such range is 0.05 eV wide. Within that stretch it comes nearest at 0.41 eV, where ε is −83 + 88i along a, −57 + 121i along b and 26 + 133i along c."]}, "run_times": {"this_property": ["r²SCAN single point with independent-particle optics (11 atoms, 384 k-points, 171 bands, k·p interpolation between the k-points): 5.8 min on 4 vCPUs (Intel Xeon)."]}}